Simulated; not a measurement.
{"formula": "BaMnGe", "space_group": "P4/nmm", "property": "orbital make-up of the electronic states", "method": {"name": "r²SCAN, with Löwdin's projections of the states", "program": "our DFT code", "known_error": "In our tests on 61 crystals, our DFT code and VASP agreed within 0.05 eV on a centre and 1 point on a share nine times in ten, but another choice of orbitals often changes a share by 10 to 60% of itself, and typically moves a centre by 0.1 eV, or by 0.3 for an early metal's d and 0.7 for a metal's p."}, "notes": ["Our DFT code projects the states on free atoms' orbitals, made orthogonal by Löwdin's method, and our own script averages over energy, so counts and shares are approximate.", "A shell's centre is the mean energy of the middle 80% of its filled states, over all its element's atoms, and its marks are the means around their 10% and 90% points. Its count includes its share of the bonds, so a formally empty shell has one too.", "Energies are from the Fermi level, and states are counted down to −12 eV, or −17 for Ba 5p, Ge 4s and Ge 4p. A shell may have gaps between its marks, so its centre is a mean and needn't be a level. Weight in a distant band can pull a mark far out, and the centre too.", "Densities of states are of both spins, and are converged to about 5%, except beside narrow peaks and in dips. Those at the Fermi level are averaged over about 0.1 eV, so beside a steep edge they take in its tail.", "The rest of the states lies in shells that aren't named, such as most elements' outer s, or in no orbital, as between the atoms. Most metals' empty p shells aren't projected on, so their neighbours' counts and shares take in part of that weight.", "The empty d shell of Ba is projected on for the shares, and not for the counts.", "The d shell of Ba is wide enough to take in part of the neighbours' states, so its weight at the Fermi level can be too high.", "These states are calculated without spin–orbit coupling, which would split Ba 5p.", "The remaining notes are on the crystal's structure and ground state.", "r²SCAN can give a metal moments that are too large, or that the real one lacks, and can choose the wrong order.", "r²SCAN's large moments on Mn made several metals' volumes over 5% too large in our tests."], "structure": {"origin_choice": 2, "cell": {"a": 4.498, "c": 7.985}, "sites": [["Ba", "2c", 0.25, 0.25, 0.3258], ["Mn", "2a", 0.75, 0.25, 0], ["Ge", "2c", 0.25, 0.25, 0.817]], "relaxed_in": "r²SCAN", "starting_structure": "a measured one from the Crystallography Open Database"}, "values": {"filled_shells": {"Ba 5p": {"electrons_per_atom": 6.0, "centre_eV": -14.05, "lower_mark_eV": -14.3, "upper_mark_eV": -13.7}, "Mn 3d": {"electrons_per_atom": 5.5, "centre_eV": -3.38, "lower_mark_eV": -4.0, "upper_mark_eV": -1.4}, "Ge 4s": {"electrons_per_atom": 1.7, "centre_eV": -8.22, "lower_mark_eV": -8.9, "upper_mark_eV": -5.3}, "Ge 4p": {"electrons_per_atom": 4.1, "centre_eV": -1.96, "lower_mark_eV": -4.1, "upper_mark_eV": -0.7}}, "states_at_the_fermi_level_per_eV_per_atom": 0.1, "mean_states_per_eV_per_atom_in_ranges_from_the_fermi_level": {"−1.5 to 0 eV": 0.64, "−0.3 to 0 eV": 0.22, "0 to 0.3 eV": 0.075, "0 to 1.5 eV": 0.77}, "shares_at_the_fermi_level_percent": {"Ba 5d": 32, "Mn 3d": 31, "Ge 4p": 31, "the rest": 5}, "states_at_the_fermi_level_per_eV_per_atom_of_its_element": {"Ba 5d": 0.096, "Mn 3d": 0.095, "Ge 4s": 0.001, "Ge 4p": 0.094}}, "ground_state": {"method": "r²SCAN", "program": "our DFT code", "energy_above_hull_meV_per_atom": 0, "magnetic_order": "antiferromagnetic"}, "notes_on_the_results": {"notes": ["Within 1.5 eV of the Fermi level the density of states, per eV and atom and averaged over about 0.1 eV, is highest (1.44) at +1.30 eV. Within 1.5 eV of the Fermi level it is lowest (0.070) at +0.10 eV."]}, "run_times": {"this_property": ["Our DFT code, r²SCAN single point with density of states, 2 runs (12 atoms, 192 k-points, 1,125-point k-mesh for the density of states, spin-polarised): 29 to 33 s each on 16 vCPUs (AMD EPYC).", "Of these, the runs added for the analysis of the shells (methods run: r²SCAN) used 7.7 vCPU-minutes.", "Of these, the runs added for the analysis of the Fermi level (methods run: r²SCAN) used 8.8 vCPU-minutes.", "A calculation may also rest on runs that weren't added for it."]}}